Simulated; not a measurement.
{"formula": "NaLiGa2Cl8", "space_group": "I-4m2", "property": "relaxed structure and formation energy", "method": {"name": "r²SCAN+rVV10", "program": "dft"}, "notes": ["A learned potential took the relaxation's first steps, and DFT finished it. No distortion of lower symmetry was looked for, except any that an order of spins or orbitals brings, so the crystal may be unstable against one.", "The hull is built from a list of measured and predicted phases of these elements, in the same method. Most of those were relaxed by a learned potential and then loosely by DFT, which in a few left the potential's cell as it was.", "A label such as Ga1 counts that element's sites, in the structure's order.", "The formation energy is relative to bcc Na, bcc Li, α-Ga and Cl₂ molecules.", "Our list of phases has no other structure of this formula, so none was compared.", "The gap of a halide in r²SCAN+rVV10 is typically 25 to 35% too narrow, by our tests."], "caution": "Some of these results are doubtful; see the notes after them.", "structure": {"cell": {"a": 8.838, "c": 7.773}, "sites": [["Na", "2a", 0, 0, 0], ["Li", "2c", 0, 0.5, 0.25], ["Ga", "2b", 0, 0, 0.5], ["Ga", "2d", 0, 0.5, 0.75], ["Cl", "8i", 0.1947, 0, 0.6729], ["Cl", "8i", 0.3093, 0, 0.0732]], "relaxed_in": "r²SCAN+rVV10", "before_relaxation": {"source": "a calculated one from the Alexandria database", "space_group": "I-4m2", "cell": {"a": 12.136, "c": 6.664}, "sites": [["Na", "2a", 0, 0, 0], ["Li", "2c", 0, 0.5, 0.25], ["Ga", "2b", 0, 0, 0.5], ["Ga", "2d", 0, 0.5, 0.75], ["Cl", "8i", 0.1468, 0, 0.6941], ["Cl", "8i", 0.3609, 0, 0.0356]]}}, "values": {"formation_energy_eV_per_atom": -1.616, "energy_above_hull_meV_per_atom": 60, "cohesive_energy_eV_per_atom": 3.23, "band_gap_eV": 4.8, "gap_is_direct": false, "least_direct_gap_eV": 4.81, "density_g_per_cm3": 2.48, "volume_Å3_per_atom": 25.3, "magnetic_order": "none", "dimensions_of_bonding": 3, "is_polar": false, "nearest_neighbours_Å": {"Ga–Cl": 2.17, "Li–Cl": 2.76, "Na–Cl": 2.79}, "neighbours": {"Na": "8 Cl (4 at 2.79 and 4 at 3.07 Å) [distorted NaCl₈ triangular dodecahedron]", "Li": "8 Cl (4 at 2.76 and 4 at 3.03 Å) [distorted LiCl₈ triangular dodecahedron]", "Ga1": "4 Cl at 2.18 Å [GaCl₄ tetrahedron, angles 104 to 112°]", "Ga2": "4 Cl at 2.17 Å [GaCl₄ tetrahedron, angles 102 to 114°]", "Cl1": "1 Ga at 2.18 Å, 1 Li at 2.76 Å and 1 Na at 3.07 Å", "Cl2": "1 Ga at 2.17 Å, 1 Na at 2.79 Å and 1 Li at 3.03 Å"}, "shortest_distances_of_other_pairs_Å": {"Na–Ga": 3.89, "Li–Ga": 3.89}, "lowest_mixture_of_other_formulas": [{"formula": "LiGaCl4", "space_group": "P2_1/c", "share_of_atoms": 0.5, "formation_energy_eV_per_atom": -1.663, "structure_is_from": "the Materials Project"}, {"formula": "NaGaCl4", "space_group": "P2_12_12_1", "share_of_atoms": 0.5, "formation_energy_eV_per_atom": -1.69, "structure_is_from": "the Materials Project"}], "energy_above_that_mixture_meV_per_atom": 60}, "notes_on_the_results": {"notes": ["The crystal's relaxation moved far from the starting structure.", "Through its 8 Cl, Na shares edges with 4 Li and 2 Ga, and corners with 4 Ga. Through its 8 Cl, Li shares edges with 4 Na and 2 Ga, and corners with 4 Ga. Through its 4 Cl, Ga1 shares edges with 2 Na, and corners with 4 Li. Through its 4 Cl, Ga2 shares edges with 2 Li, and corners with 4 Na.", "The crystal's strongest bonds, judged by their lengths, formed chains before its relaxation, and now form a three-dimensional network. A bond that joins them, Li–Cl, has shortened from 4.30 to 2.76 Å.", "No moments survive from a start with parallel spins.", "The band gap is indirect, from the zone-boundary point k = (0.5, 0, 0.5) to Γ. The least direct gap lies at Γ. Here k is in the reciprocal axes of the conventional cell."], "on_the_method": {"known_error": "On compounds with a large volume per atom in our tests, it missed measured formation enthalpies by 0.06 eV per atom and volumes by 1.7% on average. Its competing phases and elements may have used any of our builds. Put on one zero, their energies agreed within 0.13 meV per atom in nine of ten, but about one magnetic run in fifty ended in another state."}}, "run_times": {"relaxation_and_ground_state": ["The learned potential PET-MAD, first guess at the structure, which DFT may not use (12 atoms): 18 s on 4 vCPUs (AMD EPYC).", "r²SCAN+rVV10 single point (12 atoms, 24 k-points, spin-polarised): 30 s on 4 vCPUs (Intel Xeon).", "r²SCAN+rVV10 relaxation, 2 runs (12 atoms): 10 s (3×3×3 k-mesh, 2 steps) and 43 s (24 k-points, 11 steps) on 4 vCPUs (Intel Xeon).", "r²SCAN+rVV10 relaxation (12 atoms, 5×5×5 k-mesh, 2 steps): 3 s on 16 vCPUs (AMD EPYC).", "r²SCAN+rVV10 single point with band energies, 2 runs (12 atoms, 3×3×3 k-mesh): 14 s (bands at 25 k-points) and 15 s (bands at 37 k-points) on 4 vCPUs (Intel Xeon).", "Together these used 9.5 vCPU-minutes."]}}